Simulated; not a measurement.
{"formula": "Mg2Zr2Ir3", "space_group": "R-3m", "property": "relaxed structure and formation energy", "method": {"name": "r²SCAN", "program": "our DFT code", "known_error": "On alloys and other crystals with few anions or none in our tests, it missed measured formation enthalpies by 0.05 eV per atom and volumes by 1.5% on average. Its competing phases and elements may have used any of our builds. Put on one zero, their energies agreed within 0.13 meV per atom in nine of ten, but about one magnetic run in fifty ended in another state."}, "notes": ["A learned potential took the relaxation's first steps, and DFT finished it. No distortion of lower symmetry was looked for, except any that an order of spins or orbitals brings, so the crystal may be unstable against one.", "The values with spin–orbit coupling rest on a further run, with no atom moved. All the others leave it out. In our tests on six compounds, our DFT code and VASP differed by 0.01 eV per atom on average in the coupling's effect on the formation energy.", "The hull is built from a list of measured and predicted phases of these elements, in the same method. Most of those were relaxed by a learned potential and then loosely by DFT, which in a few left the potential's cell as it was.", "In our tests the cohesive energies of 22 transition metals missed by 0.4 eV per atom on average, and a compound carries its elements' errors in proportion.", "The states at the Fermi level are averaged over about 0.1 eV.", "A label such as Ir1 counts that element's sites, in the structure's order.", "The formation energy is relative to hcp Mg, ω-Zr (lower in r²SCAN than its usual form) and fcc Ir.", "Our list of phases has no other structure of this formula, so none was compared."], "values": {"formation_energy_eV_per_atom": -0.722, "energy_above_hull_meV_per_atom": 51, "cohesive_energy_eV_per_atom": 5.89, "band_gap_eV": 0.0, "states_at_fermi_level_per_eV_per_atom": 0.49, "unenhanced_sommerfeld_coefficient_mJ_per_K2_per_mol_of_atoms": 1.15, "density_g_per_cm3": 10.38, "volume_Å3_per_atom": 18.45, "magnetic_order": "none", "formation_energy_with_spin_orbit_eV_per_atom": -0.705, "band_gap_with_spin_orbit_eV": 0.0, "states_at_fermi_level_with_spin_orbit_per_eV_per_atom": 0.53, "dimensions_of_bonding": 3, "is_polar": false, "nearest_neighbours_Å": {"Mg–Ir": 2.69, "Zr–Ir": 2.69}, "neighbours": {"Mg": "5 Ir (1 at 2.69, 1 at 2.80 and 3 at 2.90 Å), 3 Mg at 3.04 Å and 3 Zr at 3.16 Å", "Zr": "7 Ir (1 at 2.69, 3 at 2.70 and 3 at 2.86 Å), 3 Mg at 3.16 Å and 3 Zr at 3.41 Å", "Ir1": "2 Mg at 2.80 Å, 6 Zr at 2.86 Å and 6 Ir at 3.10 Å", "Ir2": "4 Mg (1 at 2.69 and 3 at 2.90 Å), 4 Zr (1 at 2.69 and 3 at 2.70 Å) and 3 Ir at 3.10 Å"}, "lowest_mixture_of_other_formulas": [{"formula": "MgZrIr2", "space_group": "Fm-3m", "share_of_atoms": 0.571, "formation_energy_eV_per_atom": -0.839, "structure_is_from": "the Materials Project"}, {"formula": "MgZrIr", "space_group": "Pnma", "share_of_atoms": 0.429, "formation_energy_eV_per_atom": -0.685, "structure_is_by_analogy": true}], "energy_above_that_mixture_meV_per_atom": 51}, "structure": {"cell": {"a": 4.581, "c": 21.319}, "sites": [["Mg", "6c", 0, 0, 0.1316], ["Zr", "6c", 0, 0, 0.3839], ["Ir", "3a", 0, 0, 0], ["Ir", "6c", 0, 0, 0.2576]], "relaxed_in": "r²SCAN", "before_relaxation": {"source": "a calculated one from the Alexandria database", "space_group": "R-3m", "cell": {"a": 4.613, "c": 21.483}, "sites": [["Mg", "6c", 0, 0, 0.1313], ["Zr", "6c", 0, 0, 0.3839], ["Ir", "3a", 0, 0, 0], ["Ir", "6c", 0, 0, 0.2574]]}}, "notes_on_the_results": {"notes": ["No lower state came from starting with parallel or opposed spins."]}, "run_times": {"relaxation_and_ground_state": ["The learned potential PET-MAD, first guess at the structure, which DFT may not use (7 atoms): 10 s on 4 vCPUs (Intel Xeon).", "Our DFT code, r²SCAN single point, 9 runs: from 7 s (7 atoms, 256 k-points, light settings) to 26 s (14 atoms, 128 k-points, spin-polarised, light settings) on 4 vCPUs (AMD EPYC), summing to 2.0 min.", "Our DFT code, r²SCAN single point, 2 runs (14 atoms, 128 k-points, spin-polarised, light settings): 13 to 15 s each on 16 vCPUs (AMD EPYC).", "Our DFT code, r²SCAN relaxation (7 atoms, 320 k-points, 4 steps): 13 s on 4 vCPUs (AMD EPYC).", "Our DFT code, r²SCAN single point with band energies (7 atoms, 392 k-points, bands at 168 k-points): 8 s on 4 vCPUs (AMD EPYC).", "Our DFT code, r²SCAN single point with density of states (7 atoms, 196 k-points, 1,568-point k-mesh for the density of states): 6 s on 4 vCPUs (AMD EPYC).", "Our DFT code, r²SCAN+SOC single point with density of states (7 atoms, 196 k-points, 1,568-point k-mesh for the density of states): 18 s on 16 vCPUs (AMD EPYC).", "Together these used 23 vCPU-minutes."]}}